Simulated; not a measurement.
{"formula": "YP5O14", "space_group": "C2/c", "property": "lattice thermal conductivity", "of": {"temperature_K": 300}, "method": {"name": "the phonons' Boltzmann equation with three-phonon, four-phonon and isotope scattering, and wave-like tunnelling between branches, on forces from r²SCAN", "program": "The DFT code, phono3py 4.13 and FourPhonon 1.3, with our own scripts for the force constants", "known_error": "In our test of r²SCAN near 300 K on 44 crystals that are bonded in three dimensions, it lay typically 13% above single crystals' measured values and 50% above polycrystals', and one in ten was off by a factor of 2."}, "notes": ["The crystal is taken as perfectly ordered, and any mixing of its elements on one kind of site, as in a solid solution, would usually lower the conductivity, and greatly if their masses differ widely.", "The conductivity is a mean over directions, for the perfect lattice as it is at 0 K, whether or not that survives to this temperature.", "The force constants were fitted to the forces in 70 randomly displaced supercells, with Born charges found by perturbation theory with r²SCAN.", "The strongest bonds set the cubic forces' share, which says little of a loosely held atom.", "The carriers' medians are weighted by the heat that each mode carries, and that of the free path needn't be the product of the other two. These medians follow whichever modes still carry the heat, so more scattering can raise them.", "Branches are counted from the lowest at each wavevector.", "The phonons' mesh has 90 wavevectors, and a listed mode's share of the heat is that of all its equivalent wavevectors together. The modes nearest Γ also stand for the longer waves that the mesh misses, so their shares, and those of the lowest frequencies, depend on the mesh. The four-phonon rates are sampled at random, so the lifetime and share of a mode that is scattered mostly that way can be far off.", "Tunnelling between branches is in the conductivity, and is left out of the shares of the heat and of the medians.", "An element's sites are numbered in the order in which the structure lists them.", "Wavevectors q are in the reciprocal axes of the conventional cell.", "The remaining notes are on the crystal's structure and ground state.", "The gap in r²SCAN is typically 20 to 30% too narrow, by our tests."], "caution": "Some of these results are doubtful; see the notes after them.", "structure": {"cell": {"a": 12.919, "b": 12.791, "c": 12.467, "beta": 91.43}, "sites": [["Y", "4e", 0, 0.0201, 0.25], ["Y", "4e", 0, 0.4684, 0.25], ["P", "8f", 0.0239, 0.3486, 0.5336], ["P", "8f", 0.146, 0.034, 0.9996], ["P", "8f", 0.1488, 0.1683, 0.6029], ["P", "8f", 0.1779, 0.2483, 0.2605], ["P", "8f", 0.1823, 0.3632, 0.8906], ["O", "8f", 0.0239, 0.3983, 0.4273], ["O", "8f", 0.0602, 0.4028, 0.6327], ["O", "8f", 0.0769, 0.0655, 0.087], ["O", "8f", 0.0855, 0.2393, 0.5223], ["O", "8f", 0.0899, 0.1287, 0.693], ["O", "8f", 0.0918, 0.3019, 0.9437], ["O", "8f", 0.113, 0.038, 0.8863], ["O", "8f", 0.1161, 0.1549, 0.2844], ["O", "8f", 0.1291, 0.3491, 0.2322], ["O", "8f", 0.1527, 0.4516, 0.8219], ["O", "8f", 0.1935, 0.0822, 0.5273], ["O", "8f", 0.2419, 0.2731, 0.8348], ["O", "8f", 0.2441, 0.2375, 0.636], ["O", "8f", 0.2496, 0.3966, 0.9916]], "relaxed_in": "r²SCAN", "starting_structure": "a calculated one from the Materials Project"}, "values": {"conductivity_W_per_m_K": 1.6, "conductivity_by_axis_W_per_m_K": {"a": 1.6, "b": 1.6, "c": 1.7}, "principal_conductivities_W_per_m_K": [1.4, 1.6, 1.9], "isotopically_pure_conductivity_W_per_m_K": 1.6, "conductivity_in_100_nm_grains_W_per_m_K": 1.4, "conductivity_by_axis_within_one_100_nm_grain_W_per_m_K": {"a": 1.4, "b": 1.4, "c": 1.2}, "frequency_below_which_heat_is_carried_in_100_nm_grains_cm-1": {"50%": 50, "90%": 249}, "percent_of_heat_by_the_lowest_three_branches_in_100_nm_grains": 56, "lattice_thermal_diffusivity_mm2_per_s": 0.82, "isochoric_heat_capacity_MJ_per_m3_K": 1.99, "heat_carriers": {"median_free_path_nm": 28, "median_speed_km_per_s": 3.3, "median_lifetime_ps": 7.0, "percent_of_heat_capacity_that_carries_half_the_heat": 0.25}, "frequency_below_which_heat_is_carried_cm-1": {"50%": 39, "90%": 205}, "percent_of_heat_by_frequency_cm-1": {"0 to 50": 62, "50 to 100": 15, "100 to 150": 8, "150 to 200": 4, "200 to 250": 3, "250 to 300": 1, "300 to 350": 1, "350 to 400": 1, "over 400": 5}, "percent_of_heat_by_branch": {"1": 25, "2": 27, "3": 15, "4": 1, "5": 1, "6": 1, "7 to 240": 29}, "modes_that_carry_the_most_heat": [{"branch": 2, "at": "q = (0, 0, 1/5)", "equivalent_wavevectors": 2, "frequency_cm-1": 20, "speed_km_per_s": 3.6, "lifetime_ps": 54, "percent_of_heat": 6.8}, {"branch": 3, "at": "q = (0, 0, 1/5)", "equivalent_wavevectors": 2, "frequency_cm-1": 33, "speed_km_per_s": 6.1, "lifetime_ps": 19, "percent_of_heat": 6.8}, {"branch": 1, "at": "q = (0, 0, 1/5)", "equivalent_wavevectors": 2, "frequency_cm-1": 19, "speed_km_per_s": 3.6, "lifetime_ps": 52, "percent_of_heat": 6.6}, {"branch": 2, "at": "q = (0, 1/3, 1/5)", "equivalent_wavevectors": 4, "frequency_cm-1": 39, "speed_km_per_s": 3.5, "lifetime_ps": 12, "percent_of_heat": 4.7}, {"branch": 2, "at": "q = (1/3, 0, 0)", "equivalent_wavevectors": 2, "frequency_cm-1": 33, "speed_km_per_s": 3.7, "lifetime_ps": 16, "percent_of_heat": 4.3}, {"branch": 1, "at": "q = (0, 1/3, 1/5)", "equivalent_wavevectors": 4, "frequency_cm-1": 33, "speed_km_per_s": 3.4, "lifetime_ps": 10, "percent_of_heat": 3.6}, {"branch": 2, "at": "q = (0, 1/3, 0)", "equivalent_wavevectors": 2, "frequency_cm-1": 34, "speed_km_per_s": 3.7, "lifetime_ps": 14, "percent_of_heat": 3.6}, {"branch": 3, "at": "q = (0, 1/3, 0)", "equivalent_wavevectors": 2, "frequency_cm-1": 47, "speed_km_per_s": 5.0, "lifetime_ps": 6.6, "percent_of_heat": 3.2}], "heat_capacity_weighted_anharmonic_linewidth_percent_of_frequency": 2.9, "that_linewidth_without_four_phonon_scattering_percent": 1.8, "cubic_forces_at_classical_thermal_displacements_percent_of_harmonic": 13, "four_phonon_percent_of_heat_carrying_phonons_scattering": 25, "tunnelling_percent_of_conductivity": 38}, "ground_state": {"method": "r²SCAN", "program": "dft", "energy_above_hull_meV_per_atom": 0, "magnetic_order": "none"}, "notes_on_the_results": {"notes": ["The direction of the lowest principal value lies 40° from a.", "The conductivity would be 31% higher without four-phonon scattering, and unchanged in the relaxation-time approximation.", "Our own correction for the longest sound waves, which phono3py's mesh samples poorly, gives 10% of the conductivity.", "The grains' walls are taken to scatter every phonon. The conductivity in grains includes 0.62 W/(m K) of tunnelling, which was calculated again with the walls' scattering added to the modes' widths. The values by axis within one grain include tunnelling.", "Tunnelling isn't calculated again for the mean values without four-phonon scattering and with one isotope of each element, but is held at 0.62 W/(m K).", "By the fitted force constants, the lowest optical mode at Γ is 55 cm⁻¹, with 66% of its kinetic energy on O (12% on O8 and 10% on O7) and 25% on P (14% on P4); and the lowest mode of the waves that double the cell, at the zone-boundary point q = (1, 0, 0), is 43 cm⁻¹, with 71% of its kinetic energy on O (17% on O8 and 13% on O7) and 25% on P (11% on P2). A mode can be low because its atoms are heavy, so these shares needn't show which atom is held most loosely.", "The widths and the four-phonon share may be too high, and the conductivity too low, since the crystal has stiff bonds, with phonons up to 1400 cm⁻¹, and where such bonds swing, as in a molecular ion, this method can overstate four-phonon scattering.", "A separate calculation of its harmonic spectrum, by frozen waves, found no imaginary mode at its own wavevectors."]}, "run_times": {"this_property": ["Drawing of randomly displaced supercells: 32 s on 4 vCPUs (AMD EPYC).", "r²SCAN single point, 74 runs: from 12 s (240 atoms, 1 k-point) to 2.2 min (400 atoms, 4 k-points) on 16 vCPUs, summing to 52 min.", "r²SCAN DFPT permittivity and Born charges with their ground state (80 atoms, 12 k-points, further k-points of its own for the field's response): 48 s on 16 vCPUs (AMD EPYC).", "phono3py and FourPhonon, phonon Boltzmann transport with three-phonon scattering and randomly sampled four-phonon processes, after a fit of force constants to given forces (80 atoms, 90 three-phonon q-points): 2.4 h on 16 vCPUs (Intel Xeon).", "Together these used 53 vCPU-hours."]}}